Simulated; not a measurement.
{"material": "amorphous Ge₂₃Sb₁₈Si₁₈Se₄₁", "nominal_atomic_percent": {"Ge": 23.0, "Sb": 18.0, "Se": 41.0, "Si": 18.0}, "how_its_cells_were_made": "A learned potential (a NEP) cooled 6 melts of about 100 atoms (starting temperature 1200 K) at 0.7 K/ps, under 0.3 GPa, and another, PET-MAD, annealed them. VASP, in r²SCAN+rVV10 without spin, then relaxed each glass's atoms and volume at 0 K. The melts were cooled under a load, which was chosen to bring six trial glasses near their measured densities. So fast a quench leaves more disorder than a real glass has, and the composition may really crystallise or unmix.", "cell": "Number 6 of 6. One cell's values scatter about the glass's.", "atoms_in_the_cell": {"Ge": 23, "Sb": 18, "Se": 41, "Si": 18}, "structure": {"method": "A learned potential's quench, last relaxed in r²SCAN+rVV10 by our DFT code.", "cubic_cell_side_angstrom": 14.368, "positions_angstrom": {"Ge": [[5.29, 1.12, 6.31], [5.66, 9.4, 3.97], [3.21, 14.03, 6.31], [6.37, 12.48, 9.37], [8.06, 8.23, 6.08], [6.77, 0.82, 4.26], [9.66, 2.7, 7.01], [2.51, 3.82, 7.75], [7.2, 12.79, 3.98], [3.99, 11.69, 6.55], [6.12, 11.24, 5.52], [2.36, 0.25, 4.04], [8.36, 0.11, 1.15], [7.23, 3.56, 0.19], [8.52, 11.27, 9.04], [12.34, 13.02, 9.35], [4.27, 11.37, 8.95], [1.88, 1.99, 9.31], [1.51, 14.18, 8.19], [8.26, 10.67, 6.66], [2.11, 2.89, 12.66], [13.91, 13.73, 11.08], [5.87, 7.54, 7.13]], "Sb": [[6.7, 12.57, 12.02], [7.59, 8.9, 9.89], [4.07, 3.63, 2.86], [9.94, 13.98, 9.92], [2.5, 9.48, 6.4], [6.95, 11.75, 1.51], [8.83, 0.19, 7.33], [9.21, 10.27, 2.52], [4.52, 9.97, 1.67], [4.78, 8.72, 9.3], [1.95, 12.4, 10.15], [6.43, 0.77, 8.71], [7.8, 7.94, 3.46], [6.36, 9.73, 12.27], [9.63, 12.02, 4.79], [13.42, 13.86, 7.08], [4.59, 3.74, 6.07], [10.79, 2.35, 10.39]], "Se": [[1.71, 2.43, 3.54], [10.09, 6.29, 0.8], [1.64, 9.67, 3.95], [0.42, 3.95, 6.53], [11.84, 2.68, 8.01], [11.04, 9.24, 8.65], [12.56, 1.88, 13.72], [11.48, 13.82, 1.88], [12.67, 10.52, 3.19], [13.85, 7.6, 6.61], [3.75, 1.71, 10.92], [3.8, 13.79, 2.37], [0.18, 3.08, 10.67], [9.68, 6.45, 6.48], [0.17, 13.32, 3.63], [2.25, 7.08, 12.93], [10.34, 2.79, 4.73], [5.47, 4.72, 9.83], [2.27, 5.97, 8.76], [11.39, 10.88, 12.09], [13.5, 5.03, 13.77], [14.26, 9.51, 9.96], [9.16, 5.31, 9.74], [5.25, 7.51, 1.03], [4.34, 12.79, 13.14], [8.45, 9.35, 13.87], [7.07, 6.31, 12.64], [7.65, 2.73, 12.18], [1.66, 0.64, 13.54], [14.18, 11.3, 6.72], [9.37, 14.18, 13.29], [4.16, 4.2, 0.17], [13.29, 8.41, 0.13], [1.66, 6.42, 1.95], [6.92, 4.38, 3.8], [10.84, 7.13, 11.9], [9.31, 2.46, 1.56], [6.11, 1.2, 0.38], [4.25, 7.75, 5.23], [14.3, 11.87, 0.03], [13.0, 5.96, 9.53]], "Si": [[0.49, 6.77, 0.0], [12.99, 8.08, 8.69], [12.27, 10.71, 9.95], [11.52, 14.23, 13.98], [0.18, 5.79, 7.84], [8.51, 4.83, 7.59], [0.07, 11.16, 4.48], [3.38, 6.36, 0.43], [9.06, 7.23, 13.34], [7.43, 4.67, 11.07], [5.2, 1.25, 2.51], [2.95, 14.07, 11.91], [12.74, 12.6, 12.81], [13.19, 12.35, 1.93], [11.93, 6.69, 13.85], [6.16, 5.15, 7.66], [12.98, 1.5, 11.46], [8.34, 2.63, 3.68]]}}, "density": {"method": "The volume that VASP's r²SCAN+rVV10 gave after the learned potential's quench.", "known_error": "It was about 4% under the measured density in 32 chalcogenide glasses and films.", "g_per_cm3": 4.26}, "thermal_conductivity": {"method": "Calculated by the harmonic theory of Allen and Feldman, in r²SCAN+rVV10 without spin, by our plane-wave PAW DFT code. That relaxed the cell's atoms again at its volume, to 0.003 eV/Å, and found its force constants by perturbation theory, at 300 eV and Γ. They were interpolated to 4×4×4 wavevectors, with the long-ranged forces of the Born charges. A mode's diffusivity sums its couplings to the others by the heat flux, and we gave that sum's delta function a Gaussian's standard deviation of 0.47 meV, which is four spacings of the lower half of the modes. The modes have Bose–Einstein statistics, and the structure is frozen at every temperature. Anharmonicity, the long free paths of sound waves, any electrons' heat and a film's interfaces are left out.", "known_error": "It usually reads low, and it failed its check on changes. For about 35 chalcogenide glasses and films at room temperature, it gave a median of about 0.75 of the measured value, and 0.6 to 1.15 for eight in ten. Most bulk selenides read about 0.7, as did Ge₂Sb₂Te₅, the best-measured film, while one laboratory's films and two Te-rich glasses mostly read high. It followed the changes among bulk Ge–Ga–Se glasses, but among like tellurides it did worse than assuming none. Other temperatures are unchecked, and many such glasses soften or crystallise below 600 K.", "at_300_k_w_per_m_k": 0.154, "along_x_y_and_z_at_300_k_w_per_m_k": [0.152, 0.157, 0.153], "by_temperature_w_per_m_k": {"100 K": 0.136, "150 K": 0.146, "200 K": 0.15, "250 K": 0.152, "300 K": 0.154, "400 K": 0.155, "500 K": 0.156, "600 K": 0.156}}, "dielectric_response": {"method": "Perturbation theory in r²SCAN+rVV10 by our DFT code, on one shifted k-point, with the ions' part from the harmonic modes at Γ. One soft mode can dominate that part in a cell.", "known_error": "These weren't checked against measurements, and defect levels in a quenched cell's gap can inflate them. In 99 chalcogenide cells the electronic constant was a median 6% above that of a method in VASP, and the static one 9%. In this cell, the program warned that the k-points may be too few for this response.", "electronic_dielectric_constant": 9.78, "static_dielectric_constant": 14.6, "mean_born_charges_e": {"Ge": 0.78, "Sb": 0.56, "Se": -1.63, "Si": 2.16}}, "run_times": ["r²SCAN+rVV10 relaxation, perturbation theory with a field and Allen–Feldman sums in our DFT code (100 atoms): 938 s on 16 vCPUs (AMD EPYC)."]}